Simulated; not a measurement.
{"formula": "Rh2CuZn", "space_group": "P4/mmm", "property": "Bader charges", "method": {"name": "r²SCAN, with Bader's analysis of the density", "program": "our DFT code", "known_error": "In our tests on over 100 crystals, our DFT code's and VASP's mean charges of an element differed by 0.01 e in the median, and by about 0.3 e at most, in perchlorates, where our DFT code's match a calculation with all the electrons."}, "notes": ["A Bader charge is not an oxidation state: in a salt it's usually smaller, and in an alloy it also counts how the atoms share the space.", "Our own script averages the atoms' charges, and gives any maximum of the density on a bond between two like atoms of a non-metal or metalloid to those atoms.", "Electrons between the atoms, as in an electride, count as an atom's unless the density has a maximum there."], "caution": "The crystal's structure or ground state is in some doubt; see the notes after the results.", "values": {"mean_charges_e": {"Rh": -0.34, "Cu": 0.2, "Zn": 0.48}, "mean_basin_volumes_Å3": {"Rh": 15.7, "Cu": 10.6, "Zn": 10.2}}, "structure": {"cell": {"a": 4.183, "c": 2.978}, "sites": [["Rh", "2e", 0, 0.5, 0.5], ["Cu", "1a", 0, 0, 0], ["Zn", "1c", 0.5, 0.5, 0]], "relaxed_in": "r²SCAN", "starting_structure": "a calculated one from the Open Quantum Materials Database"}, "ground_state": {"method": "r²SCAN", "program": "our DFT code", "energy_above_hull_meV_per_atom": 67, "magnetic_order": "ferromagnetic"}, "notes_on_the_results": {"notes": ["The remaining notes are on the crystal's structure and ground state.", "DFT often gives a metal weak moments that the real one lacks, so this one's may not be real.", "The ground state leaves out spin–orbit coupling, which is strong on Rh, and can change or remove the moments, and with them the order and any gap."]}, "run_times": {"this_property": ["Our DFT code, r²SCAN single point with Bader charges (4 atoms, 3,872 k-points, spin-polarised): 2.7 min on 4 vCPUs (Intel Xeon)."]}}